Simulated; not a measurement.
{"formula": "MnIrBr6", "space_group": "P-31m", "property": "band gap", "method": {"name": "HSE06, without phonons or spin–orbit coupling", "program": "dft", "known_error": "In our tests HSE06 and r²SCAN disagreed on which magnets are half-metals, as on Co₂MnSi and Co₂FeSi, and we have no test of one spin's gap against measurement."}, "notes": ["HSE06 exaggerates a metal's splitting of the spins, and can make a half-metal of one that really has no such gap, or no moments.", "The calculation keeps the crystal's symmetry, so it could miss a gap that needs orbitals or charges to order, or atoms to pair.", "Spin–orbit coupling, which is left out, can open a gap in a partly filled 4d or 5d shell.", "An atomic sphere holds only a third to three quarters of a 4d or 5d ion's spin.", "The remaining notes are on the crystal's structure and ground state.", "The magnetic orders were compared without spin–orbit coupling, which is strong on Ir, and can change which is lowest.", "r²SCAN+U+rVV10 can choose the wrong magnetic order, or give one to a crystal that really has none."], "caution": "The crystal's structure or ground state is in some doubt; see the notes after the results.", "values": {"band_gap_eV": 0.0, "gap_of_one_spin_eV": 3.14, "sizes_of_the_largest_moments_within_atomic_spheres_μB": {"Mn": 4.42, "Ir": 0.46}}, "structure": {"cell": {"a": 6.393, "c": 6.301}, "sites": [["Mn", "1a", 0, 0, 0], ["Ir", "1b", 0, 0, 0.5], ["Br", "6k", 0.3142, 0, 0.267]], "relaxed_in": "r²SCAN+U+rVV10 (U = 1.7 eV on Mn)", "starting_structure": "a calculated one from the Alexandria database"}, "ground_state": {"method": "r²SCAN+U+rVV10", "program": "dft", "energy_above_hull_meV_per_atom": 47, "band_gap_eV": 0.0, "band_gap_with_spin_orbit_eV": 0.0, "magnetic_order": "ferrimagnetic"}, "notes_on_the_results": {"notes": ["The bands touch, cross or nearly do, so any gap is under 0.05 eV.", "The band edges aren't followed once the gap has closed, so how far the bands overlap or have crossed is unknown.", "It is a half-metal in HSE06: the minority spin has a gap of 3.14 eV, with the Fermi level about 0.7 eV above the gap's lower edge.", "In r²SCAN+U+rVV10 it is a half-metal too.", "The remaining notes are on the crystal's structure and ground state.", "The crystal's relaxation began in space group C2/m with 8 atoms in the primitive cell, and ended within 0.03 Å of the higher symmetry of space group P-31m.", "The crystal comes out as a metal with its U, which suits insulators: a U favours moments, and an order of charges or orbitals that would open a gap can be missed.", "Spin–orbit coupling takes the ground state's density of states at the Fermi level from 0.52 to 0.31 per eV per atom. So large a change may come from a sharp peak, and is then unreliable."]}, "run_times": {"this_property": ["HSE06 single point with band energies, 2 runs (8 atoms, 80 k-points, bands at 10 k-points, spin-polarised): 96 s to 2.4 min each on 16 vCPUs (Intel Xeon).", "PBEsol+U single point, 2 runs (8 atoms, 12 k-points, spin-polarised): 7 to 9 s each on 4 vCPUs (Intel Xeon).", "PBEsol+U search for the lowest filling of the orbitals (8 atoms, 12 k-points, spin-polarised, light settings): 7 s on 4 vCPUs (Intel Xeon).", "Together these used 65 vCPU-minutes."]}}